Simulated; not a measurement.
{"formula": "Sn2O(SO4)", "space_group": "P-42_1c", "property": "large polarons", "method": {"name": "r²SCAN, by Fröhlich's model and Feynman's solution of it, from the band masses, the Born charges and the vibrations at Γ", "program": "dft", "known_error": "In our tests on six simple semiconductors and halides, the electrons' coupling lay within 20% of the value that follows from measurements in five (listed by Devreese, arXiv:cond-mat/0004497) and was half of it in CuCl (whose measured phonon we took from memory), and holes, edges of d or f bands and compounds of Pb, Bi or Po weren't tested."}, "notes": ["Spin–orbit coupling is left out. Where an edge is made of the levels of Sn, other than s levels, it can change that carrier's mass severalfold, and the other values change with the mass.", "Masses are in electron masses, at the polar phonons' energy from each band edge, and α is the Fröhlich coupling. The model leaves out short-range forces, which can trap a carrier whatever its α.", "The remaining notes are on the crystal's structure and ground state.", "The gap in r²SCAN is typically 20 to 30% too narrow, by our tests."], "caution": "The crystal's structure or ground state is in some doubt; see the notes after the results.", "structure": {"cell": {"a": 10.979, "c": 8.974}, "sites": [["Sn", "8e", 0.005, 0.1618, 0.1337], ["Sn", "8e", 0.0154, 0.2896, 0.757], ["S", "8e", 0.2072, 0.7925, 0.5078], ["O", "8e", 0.0169, 0.1266, 0.8881], ["O", "8e", 0.102, 0.8322, 0.5989], ["O", "8e", 0.1521, 0.321, 0.438], ["O", "8e", 0.1583, 0.7151, 0.0055], ["O", "8e", 0.1653, 0.1871, 0.65]], "relaxed_in": "r²SCAN", "starting_structure": "a calculated one from the Materials Project"}, "values": {"electron_frohlich_coupling": 9.12, "electron_polaron_binding_meV": null, "electron_polaron_mass_m_e": null, "hole_frohlich_coupling": 6.82, "hole_polaron_binding_meV": null, "hole_polaron_mass_m_e": null, "mean_longitudinal_polar_phonon_meV": 39}, "ground_state": {"method": "r²SCAN", "program": "dft", "energy_above_hull_meV_per_atom": 164, "magnetic_order": "none"}, "notes_on_the_results": {"notes": ["ε∞ is 3.51 and ε₀ is 16.7, and 1/ε∞ − 1/ε₀, as a mean over directions, is 0.225. The longitudinal polar modes that screen most lie between 17 and 141 meV. One mean stands for them only roughly.", "Electrons, at Γ: the conductivity mass is 3.2, and α uses ⟨√m⟩² = 4.0. Summed over the polar modes, α is 9.12, and with a mean phonon of 39 meV the length √(ħ/2mω) is 4.9 Å. The polaron is bound by 457 meV, and its mass is 360. By direction and band, the masses run from about 2.4 to 16 or more, so one mass stands for them only roughly. The polaron's binding and mass count as no value, since so strongly coupled a carrier may well trap itself and hop, which a large polaron's model doesn't describe.", "Holes, at Γ: the conductivity mass is 2.2, and α uses ⟨√m⟩² = 2.2, over 2 bands. Summed over the polar modes, α is 6.82, and with a mean phonon of 38 meV the length √(ħ/2mω) is 6.7 Å. The polaron is bound by 302 meV, and its mass is 30. The bands' mixing, which is left out, would make the polaron heavier. The polaron's binding and mass count as no value, since so strongly coupled a carrier may well trap itself and hop, which a large polaron's model doesn't describe.", "The remaining notes are on the crystal's structure and ground state.", "Learned potentials relaxed some other structures of this formula and put them higher, and DFT didn't calculate them, so one may still be lower."]}, "run_times": {"this_property": ["r²SCAN DFPT Γ-point phonons, permittivity and Born charges with their ground state (64 atoms, 3×3×3 k-mesh, further k-points of its own for the field's response): 9.2 min on 16 vCPUs (AMD EPYC).", "r²SCAN single point with band energies (64 atoms, 3×3×3 k-mesh, bands at 49 k-points): 3.6 min on 16 vCPUs (Intel Xeon).", "Together these used 3.4 vCPU-hours."]}}